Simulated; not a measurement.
{"defect": "a dangling bond on Si, backed by two O and one Si", "passivant": "As in place of the Si", "place": "1.4 Å into the amorphous SiO₂ from interface 1, strained Si₀.₇₅Ge₀.₂₅(110) under SiO₂", "stack": "SiO₂ on strained Si₀.₇₅Ge₀.₂₅(110)", "series": ["one dangling bond's passivants (at H123, a dangling bond on Si, backed by two O and one Si) in a stack of SiO₂ on strained Si₀.₇₅Ge₀.₂₅(110), by the passivant", "As in place of the Si on the dangling bonds in a stack of SiO₂ on strained Si₀.₇₅Ge₀.₂₅(110)", "As in place of the X (X is the site's own atom), at the dangling bond that H123 leaves in a stack of SiO₂ on Si(110), and in stacks of the same bonding, by the channel's share of Ge"], "model": "The clean cell has 231 atoms and is 10.9 × 11.5 Å in the plane. It repeats 19 Å of Si₀.₇₅Ge₀.₂₅ and 12 Å of amorphous SiO₂, with no vacuum. In the plane the Si₀.₇₅Ge₀.₂₅ has r²SCAN's lattice constant of Si (a = 5.444 Å). The alloy has its share of Ge in each plane, at random, but its atoms that bond to the film's anions are all Si, and so are those that bear H. Its band edges are those of a 16-atom cell, which in r²SCAN lay within 0.06 eV (about 10% of the gap) of the mean of six random 64-atom ones. The film is one small, fully bonded network of about 2.3 g/cm³, which stands in for the glass. The channel's atoms with one, two and three bonds to O number 10, 1 and 0 at interface 1, and 10, 0 and 0 at interface 2. The cell has the bonds of a model of SiO₂ on Si(110). That is one of 48 networks that were annealed by switching bonds under a model of springs, with six H atoms on chosen sorts of site. The learned potential PET-MAD relaxed the lowest, and r²SCAN chose among eight for a low energy, a clean gap, a small field in the channel and a usual density. The cell was aged until 47 anneals and pushes with PET-MAD proposed nothing that r²SCAN put 0.01 eV lower. r²SCAN then relaxed its atoms and its period. A real interface has many local structures, and this is only one.", "method": "Plane-wave PAW DFT in our DFT code, with waves that fade out about a cutoff of 510 eV and end at 561, the one k-point (¼, ¼, ¼) and 0.01 eV of Gaussian smearing. The meta-GGA r²SCAN and the screened hybrid HSE06 each relaxed all the atoms, at a fixed lattice. The learned potential PET-MAD, which knows no charge, relaxed 12 starts of the bare defect and 15 with the passivant, and proposed their forms. Rough neutral single points, and then the relaxed states' orbitals, suggested which charges could be stable with the Fermi level between about -1.6 and 2.5 eV on HSE06's scale below. No charge past ±4 was tried, nor past ±2 in a cell that differs from the clean one only by an O atom or an added H. r²SCAN relaxed the likeliest forms, and any that were built by rule, with the charge +1, 0 or −1 when bare and +2, +1, 0 or −2 with the passivant. HSE06 relaxed the lowest of them, and further starts. Each charge's lowest state was then solved again with a free spin and a search for lower electronic states. A charge counts only if it stays at the defect, and its periodic images are removed by this study's own solution of Komsa and Pasquarello's model for layered dielectrics. The single points are only of the charges that HSE06 holds. So small a cell can't show a shallow level. A layer's band edges are calculated apart, in the same functional on a k-mesh, and lined up by the potential at its inner atoms. They are the bulk material's, and lack a thin layer's confinement, though a monolayer's are those of the lone sheet. A crystal's have r²SCAN's shift from spin–orbit coupling, which nothing else has, and a glass's lie in the tails of its bands. No energy has vibrations or temperature.", "known_errors": "Against 10 measured activation energies of H₂'s reaction with dangling bonds and of the H's loss, with zero-point terms, HSE06 was 0.35 eV off on average (16% of their size). That missed our marks, but beat predicting no change between like cases. The others' mean misses were: HISS 0.36 eV (17%), r²SCAN 0.39 eV (18%). At the Si and Ge of a channel, its barriers counted from H₂ in the gas were on average 0.33 eV too low (21%), and its energies to free an H atom 0.48 eV too high (18%). Some of the measured barriers count from H₂ dissolved in the oxide, which could move that first error by 0.1 eV (6%) either way. Those are all in Si, SiGe, SiC or SiO₂, and no other material's, passivant's or step's energy was checked. r²SCAN's anharmonic X–H stretches were on average 2.6% from 12 measured ones, some of them on free surfaces. That failed our check, as it did no better between like cases than predicting no change. Against 10 measured levels of dangling bonds at Si and SiC under SiO₂, HSE06 was 0.58 eV off on average (28% of the gap). That failed our check, as it did no better between like cases than predicting no change. On Si its +1/0 levels were on average 0.31 eV too low (28%), and its 0/−1 levels 0.13 eV too high (12%). On SiC those of a C adatom over a second-layer C, which may not be the measured centre, were 2.01 eV too high (62%). Against 46 measured levels of main-group defects in bulk crystals, placed in the middle of such stacks' channels, HSE06 gave a value for 43, and was 0.13 eV off on average (7% of the gap). That missed our marks, but beat predicting no change between like cases. Against 24 measured levels of transition metals placed likewise, HSE06 was 0.18 eV off on average (13% of the gap). That passed our check. Against 9 measured levels in insulators, which are less surely assigned, HSE06 gave a value for 7, and was 0.54 eV off on average (8% of the insulator's calculated gap), mostly too low. That missed our marks, but beat predicting no change between like cases. Against 36 measured valence offsets at insulators, HSE06 was 0.73 eV off on average (36% of their size), mostly too low. That missed our marks, but beat predicting no change between like cases. HSE06's isotropic hyperfine couplings were a median of 22% from 9 measured ones. That missed our marks, but beat predicting no change between like cases. A 4×4 k-mesh moved r²SCAN's formation energies of seven defects by up to 0.03 eV (about 1%) in a stack on Si that is 12 Å wide, and a Si vacancy's by 0.18 eV (about 5%) in one of 11 Å. The search for forms had one round unless the method says two, and it can miss a lower one, above all in a glass. After one round, a harder search put some charge over 0.1 eV lower in r²SCAN in 18 of 70 random defects, by 0.55 eV on average (19% of those formation energies) and up to 1.3. After two, a third round did so in 8 of 50 others, by 0.47 eV on average (23% of those formation energies) and up to 1.0. A state with fewer than two unpaired electrons had our DFT code's light search for lower electronic states, and its standard one lowered none of 180 such states. In 139 defects, VASP's r²SCAN levels on the same structures differed by 0.02 eV on average (0.8% of the first layer's HSE06 gap). In 73 cases drawn at random, a wider search from another seed found a passivated form over 0.1 eV lower in r²SCAN for 21, by up to 3.44 eV (74% of its binding energy). In 69 cases, VASP's r²SCAN binding energy on the same structures differed by 0.03 eV on average (0.5%).", "notes": ["Bare: The defect may have further levels in its own layer's wider gap, since a charge whose orbital lies in the bands of Si₀.₇₅Ge₀.₂₅ can't be kept on it here.", "Bare: At a level outside the gap of Si₀.₇₅Ge₀.₂₅, one of the two charges would in time give its carrier to those bands. It stays at the defect here, since this thin cell's gap is wider or its own atoms hold it.", "With the passivant: Other charges were tried only in r²SCAN, which gave none that HSE06 took up. This cell can't show a shallow level.", "With the passivant: The defect may have further levels in its own layer's wider gap, since a charge whose orbital lies in the bands of Si₀.₇₅Ge₀.₂₅ can't be kept on it here."], "conventions": "Edges, levels and orbitals count from each functional's own valence edge of Si₀.₇₅Ge₀.₂₅, where that layer comes nearest to the bare defect. A built-in field makes that edge vary with depth, which moves any energy that changes the charge. A binding energy is what it takes to remove the passivant, and a reaction energy is negative where passivation gives energy off. A solid element has its r²SCAN structure, with rVV10 for As, a dense k-mesh, and no spin unless it's Cr, Mn, Fe, Co or Ni. An energy at an edge or at mid-gap has the Fermi level there in Si₀.₇₅Ge₀.₂₅, and each defect in its lowest held charge. Atoms keep their numbers in the clean stack, added ones follow those, and z runs across the layers. Each near atom is at its periodic image nearest the defect, so a bond may cross the cell's edge. An IAO charge is an atom's charge in our DFT code's intrinsic atomic orbitals.", "band_edges_eV": {"HSE06": {"Si₀.₇₅Ge₀.₂₅": {"valence": 0.0, "conduction": 0.9}, "amorphous SiO₂": {"valence": -3.81, "conduction": 3.66}}, "HISS": {"Si₀.₇₅Ge₀.₂₅": {"valence": 0.0, "conduction": 1.16}, "amorphous SiO₂": {"valence": -4.32, "conduction": 4.22}}, "TASK": {"Si₀.₇₅Ge₀.₂₅": {"valence": 0.0, "conduction": 0.82}, "amorphous SiO₂": {"valence": -3.56, "conduction": 4.94}}, "r²SCAN": {"Si₀.₇₅Ge₀.₂₅": {"valence": 0.0, "conduction": 0.55}, "amorphous SiO₂": {"valence": -3.21, "conduction": 3.16}}, "G₀W₀ from HSE06, in the bulk crystal, on HSE06's scale, with no like correction to the defect's levels": {"known_error": "G₀W₀'s edges aren't shown to be better than the hybrids'. It has no vertex terms or vibrations, its gap of Si is 1.41 eV, or 26% over the 1.12 measured at room temperature, and a start from r²SCAN made seven crystals' gaps 6 to 15% narrower.", "Si₀.₇₅Ge₀.₂₅": {"valence": -0.55, "conduction": 0.61}}}, "reaction_energy_at_mid-gap_eV": {"exchanging atoms with grey As and Si": {"HSE06": 1.18, "HISS": 1.29, "r²SCAN": 1.28}}, "effect on the gap of Si₀.₇₅Ge₀.₂₅": {"bare, it has a deep level in the gap; with the passivant, it is neutral across the gap": ["HSE06", "HISS", "r²SCAN"]}, "lowest_held_charges_as_the_Fermi_level_rises_through_that_gap": {"bare": {"HSE06": ["+1", "0"], "HISS": ["+1", "0"], "TASK": ["0"], "r²SCAN": ["+1", "0"]}, "passivated": {"HSE06": ["0"], "HISS": ["0"], "r²SCAN": ["0"]}}, "charge_transition_levels_eV": {"bare": {"+1/0": {"HSE06": 0.35, "HISS": 0.49, "TASK": -0.01, "r²SCAN": 0.05}, "0/−1": {"HSE06": 1.23, "HISS": 1.6, "TASK": 1.16, "r²SCAN": 0.96}}, "passivated": "No deep level was found."}, "agreement_of_the_functionals": {"all_give_the_reaction_with_the_elements_one_sign": true, "all_give_one_effect_on_the_gap": true}, "bare_at_mid-gap_in_HSE06": [{"charge": "0", "net_spin_moment_mu_B": 1, "atoms": [{"atom": "Si122", "bonds_angstrom": {"O228": 1.623, "O189": 1.63, "Si113": 2.337}, "bond_angles_degrees": [111.4, 112.2, 114.5], "iao_charge": 1.03, "iao_charge_in_the_clean_stack": 1.2}], "largest_move_of_a_host_atom_angstrom": {"within 5 Å": 0.04, "beyond": 0.02}, "hirshfeld_spins": {"Si122": 0.56, "Si113": 0.13}, "hyperfine_couplings_MHz": [{"atom": "Si122", "isotope": "Si-29", "isotropic": -709.2, "principal_values": [-823.1, -655.8, -648.6]}, {"atom": "Si113", "isotope": "Si-29", "isotropic": -157.4, "principal_values": [-186.9, -146.4, -138.8]}, {"atom": "O189", "isotope": "O-17", "isotropic": -50.6, "principal_values": [-64.8, -44.1, -42.9]}, {"atom": "O228", "isotope": "O-17", "isotropic": -46.8, "principal_values": [-63.7, -39.0, -37.7]}], "localised_orbitals": [{"eV": -0.23, "spin": "up", "filling": 1.0, "share_on_the_near_atoms": 0.67, "largest_shares": {"Si122": 0.37, "Si113": 0.14}}], "included_correction_for_periodic_images_eV": 0.0}], "passivated_in_HSE06": [{"charge": "0", "net_spin_moment_mu_B": 0, "atoms": [{"atom": "As232", "bonds_angstrom": {"O228": 1.767, "O189": 1.775, "Si113": 2.446}, "bond_angles_degrees": [100.0, 103.2, 105.5], "iao_charge": 0.94}], "new_bonds_angstrom": {"Si113–As232": 2.45, "O189–As232": 1.78, "O228–As232": 1.77}, "largest_move_of_a_host_atom_angstrom": {"within 5 Å": 0.1, "beyond": 0.02}, "included_correction_for_periodic_images_eV": 0.0, "near_atoms_angstrom": {"As232": [0.0, 0.0, 0.0], "O228": [1.14, 1.3, 0.33], "O189": [1.02, -1.41, 0.37], "Si113": [-0.2, 0.04, -2.44], "Si157": [1.92, -2.57, -0.28], "Si154": [1.79, 2.71, -0.12], "O202": [-1.68, -1.77, 2.3], "O193": [-2.32, 2.18, -1.13], "Si118": [-1.46, 2.04, -2.54], "O205": [-2.25, -2.43, -1.35], "Si117": [-1.35, -1.99, -2.66], "O226": [3.1, -1.91, -1.16], "O197": [0.86, 3.63, -1.08], "O186": [1.06, -3.58, -1.23], "O163": [-2.43, 0.94, 2.96], "Si130": [-2.75, -0.65, 2.78], "O227": [3.14, 2.36, -0.96]}}], "charges_tried_and_not_held_with_the_passivant": {"r²SCAN": {"+2": "a hole lay in the stack's own filled states, wholly or in part", "+1": "a hole lay in the stack's own filled states, wholly or in part", "−2": "an electron lay in the stack's own empty states, wholly or in part"}}, "run_times": ["r²SCAN relaxation in our DFT code, 8 runs (230 to 231 atoms): 51 to 164 s each on 16 vCPUs (AMD EPYC).", "search of the defect's forms with the learned potential PET-MAD, 2 runs (230 atoms): 252 to 288 s each on 16 vCPUs (AMD EPYC).", "r²SCAN single point with a search for lower states in our DFT code, 4 runs (230 to 231 atoms): 101 to 208 s each on 16 vCPUs (AMD EPYC).", "r²SCAN rough single points on the proposed forms in our DFT code, 3 runs (230 atoms): 65 to 81 s each on 16 vCPUs (AMD EPYC).", "HSE06 relaxation in our DFT code (231 atoms): 279 s on 16 vCPUs (AMD EPYC).", "HSE06 single point with a search for lower states in our DFT code, 4 runs (230 to 231 atoms): 31 to 48 s each on one H200.", "HSE06 relaxation in our DFT code, 4 runs (230 atoms): 14 to 27 s each on one H200.", "HISS single point with a search for lower states in our DFT code, 4 runs (230 to 231 atoms): 48 to 81 s each on one H200.", "TASK single point with a search for lower states in our DFT code, 4 runs (230 to 231 atoms): 124 to 234 s each on 16 vCPUs (AMD EPYC).", "r²SCAN relaxation in our DFT code, 6 runs (230 atoms): 11 to 18 s each on one H100.", "r²SCAN single point with a search for lower states in our DFT code (230 atoms): 12 s on one H100.", "HSE06 relaxation in our DFT code (230 atoms): 16 s on one H100.", "HSE06 single point with a search for lower states in our DFT code (230 atoms): 33 s on one H100.", "HISS single point with a search for lower states in our DFT code (230 atoms): 51 s on one H100."]}